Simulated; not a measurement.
{"material": "amorphous Lu₂O₃ on 4H-SiC", "family": "amorphous insulators on GaN and silicon carbide", "design": {"channel": "4H-SiC", "host": "Lu", "guest": null, "share": 0.1, "nitrogen": 0}, "what": "one cell of amorphous Lu₂O₃", "formula": "Lu40O60", "method": "Quenched from the melt with the learned potential PET-MAD, which also gave the vibrations, and relaxed with its cell in r²SCAN (our DFT code). The gap with vibrations is from one snapshot, so its difference from the gap at rest is noisy. A gap is at Γ. It passes over one filled level for every 20 anions, and up to as many empty ones that are spread over fewer than ten atoms. The optical permittivity is from r²SCAN in VASP.", "check_against_measurements": {"summary": "Barriers for holes were compared with 18 photoemission values from three groups, mostly of simple oxides on GaN. A change of insulator within one group's values was 0.63 eV off, against 1.03 eV for predicting no change, but among the metal oxides alone it was hardly better than predicting no change. Barriers for electrons failed the same check (1.6 eV off, no better than no change), and oxynitrides, the interface's own dipole and the other properties are unchecked.", "properties": {"barrier for holes": {"bar": "missed, with an error in a change of 0.63 eV, where 0.5 was allowed and predicting no change gives 1.03", "least_change_taken_as_resolved": "0.65 eV"}}, "failed": {"barrier for electrons": "an error in a change of 1.63 eV, against a bar of 0.50 and 1.60 for predicting no change"}}, "known_limit": "Against 12 measured cases on GaN and SiC, ten of this method's conduction edges were within about 0.8 eV, as often high as low. MgO's was about 3 eV too low, and that of an oxide of Al and Ti 1.5 eV too high. So a change in the barrier for electrons between insulators was no better than predicting none.", "caveats": ["By our own rule, a cell is partly crystallised if its cations' strongest Bragg peak is over half a perfect crystal's. Glassy ones have 0.15 to 0.4 of it, and some lie between.", "The hybrid's gaps of these glasses can miss those of real films by about 2 eV either way. Silica's is 9.9 eV against a measured 8.9 (Afanas'ev and Stesmans, 2000), and MgO's barriers on GaN are 2.3 eV for holes and 0.1 for electrons, against a measured 1.2 and 2.8 (Supardan and colleagues, 2019)."], "quench_ps": 15.0, "partly_crystallised": true, "density_g_cm3": 9.233, "optical_permittivity_zz": 3.627, "gap_ev": {"r2scan": 3.572, "hse06": 4.758, "dielectric_dependent_pbe0": 5.726, "dielectric_dependent_pbe0_with_vibrations": 5.441}, "cations": {"Lu": {"anions_around": 5.95, "median_bond_angstrom": 2.226}}, "largest_force_left_ev_angstrom": 0.018, "structure_from_learned_potential": {"lattice_angstrom": [[11.248, 0.0, 0.0], [0.0, 11.248, 0.0], [0.0, 0.0, 11.248]], "sites_fractional": [["O", 0.3775, 0.3138, 0.193], ["Lu", 0.1772, 0.4589, 0.0535], ["Lu", 0.306, 0.9485, 0.1482], ["Lu", 0.7188, 0.4457, 0.1657], ["O", 0.9476, 0.0977, 0.3041], ["O", 0.6142, 0.9463, 0.7118], ["O", 0.4389, 0.5749, 0.6138], ["Lu", 0.0025, 0.9565, 0.9434], ["Lu", 0.3144, 0.826, 0.8913], ["Lu", 0.0272, 0.683, 0.8028], ["O", 0.7925, 0.5201, 0.9864], ["O", 0.8803, 0.328, 0.1844], ["Lu", 0.0798, 0.174, 0.4532], ["Lu", 0.501, 0.0442, 0.8311], ["O", 0.2285, 0.1098, 0.5691], ["O", 0.5569, 0.5228, 0.0786], ["O", 0.7195, 0.9305, 0.4646], ["O", 0.9368, 0.7564, 0.6485], ["Lu", 0.5883, 0.0507, 0.552], ["O", 0.9356, 0.5212, 0.7357], ["Lu", 0.9064, 0.6599, 0.0662], ["Lu", 0.5817, 0.7968, 0.3707], ["O", 0.7104, 0.6789, 0.7581], ["O", 0.5458, 0.2121, 0.9134], ["O", 0.6194, 0.2949, 0.127], ["Lu", 0.4688, 0.3549, 0.024], ["O", 0.6619, 0.9993, 0.942], ["Lu", 0.7094, 0.1655, 0.019], ["O", 0.469, 0.6411, 0.3717], ["Lu", 0.7285, 0.8545, 0.8357], ["O", 0.0867, 0.091, 0.8322], ["O", 0.0693, 0.3106, 0.9919], ["Lu", 0.5353, 0.2438, 0.2991], ["O", 0.3359, 0.9706, 0.7683], ["O", 0.2657, 0.7821, 0.074], ["O", 0.5282, 0.4407, 0.8329], ["O", 0.1186, 0.0035, 0.0987], ["Lu", 0.4421, 0.6734, 0.0944], ["O", 0.0266, 0.3099, 0.7461], ["O", 0.1608, 0.6065, 0.6727], ["O", 0.4215, 0.9541, 0.9958], ["Lu", 0.1794, 0.2573, 0.8399], ["Lu", 0.9235, 0.4113, 0.8907], ["O", 0.2591, 0.3591, 0.6939], ["Lu", 0.3607, 0.5101, 0.7726], ["O", 0.747, 0.1762, 0.6386], ["Lu", 0.1649, 0.9783, 0.694], ["O", 0.2315, 0.8559, 0.3056], ["O", 0.1919, 0.3376, 0.4595], ["Lu", 0.9573, 0.4446, 0.3216], ["O", 0.4709, 0.8362, 0.2101], ["O", 0.8886, 0.087, 0.0381], ["Lu", 0.3069, 0.984, 0.4436], ["O", 0.8739, 0.9695, 0.778], ["O", 0.4452, 0.3707, 0.4312], ["O", 0.7046, 0.6662, 0.4588], ["O", 0.9029, 0.7873, 0.9325], ["O", 0.2135, 0.6193, 0.4094], ["O", 0.4001, 0.6562, 0.8976], ["Lu", 0.6293, 0.2977, 0.7542], ["O", 0.4406, 0.1198, 0.4282], ["O", 0.2986, 0.3873, 0.9302], ["O", 0.2149, 0.8467, 0.5593], ["O", 0.9912, 0.0652, 0.587], ["O", 0.953, 0.3271, 0.4777], ["Lu", 0.9069, 0.1538, 0.7447], ["Lu", 0.0027, 0.1909, 0.1348], ["Lu", 0.0577, 0.9402, 0.2749], ["Lu", 0.1867, 0.6899, 0.2312], ["O", 0.1324, 0.8403, 0.8375], ["Lu", 0.5665, 0.5137, 0.4754], ["Lu", 0.6039, 0.908, 0.0965], ["O", 0.3071, 0.559, 0.16], ["Lu", 0.0807, 0.7153, 0.5209], ["O", 0.1854, 0.0788, 0.326], ["Lu", 0.7675, 0.0305, 0.3078], ["O", 0.9676, 0.8518, 0.4276], ["O", 0.6361, 0.0738, 0.1839], ["Lu", 0.8502, 0.7221, 0.3452], ["Lu", 0.6295, 0.5879, 0.9015], ["O", 0.9504, 0.5839, 0.4618], ["Lu", 0.2957, 0.4343, 0.322], ["O", 0.8469, 0.5752, 0.2294], ["O", 0.678, 0.1609, 0.4077], ["O", 0.0089, 0.7559, 0.203], ["O", 0.6939, 0.4314, 0.6097], ["O", 0.7352, 0.8419, 0.2393], ["O", 0.4963, 0.1836, 0.6719], ["Lu", 0.3542, 0.2544, 0.5554], ["O", 0.6205, 0.754, 0.9892], ["O", 0.1159, 0.4503, 0.2317], ["O", 0.4601, 0.8726, 0.4888], ["Lu", 0.0905, 0.4307, 0.6115], ["Lu", 0.3548, 0.7063, 0.5133], ["Lu", 0.8689, 0.9231, 0.585], ["O", 0.0458, 0.5692, 0.9698], ["Lu", 0.7679, 0.2985, 0.4928], ["O", 0.7935, 0.2722, 0.8659], ["O", 0.6757, 0.4025, 0.3515], ["Lu", 0.8047, 0.5994, 0.6203]]}, "structure_after_r2scan": {"lattice_angstrom": [[11.188, 0.243, -0.18], [0.243, 11.382, 0.066], [-0.18, 0.066, 11.25]], "sites_fractional": [["O", 0.3698, 0.3203, 0.1855], ["Lu", 0.1721, 0.4543, 0.054], ["Lu", 0.3097, 0.9397, 0.1513], ["Lu", 0.7218, 0.4398, 0.1615], ["O", 0.9451, 0.0911, 0.3011], ["O", 0.615, 0.9541, 0.7129], ["O", 0.432, 0.5749, 0.5973], ["Lu", 0.0114, 0.953, 0.9397], ["Lu", 0.3242, 0.8233, 0.8961], ["Lu", 0.0317, 0.6791, 0.8124], ["O", 0.7829, 0.5147, 0.9851], ["O", 0.8899, 0.3246, 0.1867], ["Lu", 0.0735, 0.17, 0.4509], ["Lu", 0.5, 0.0472, 0.8304], ["O", 0.229, 0.109, 0.5673], ["O", 0.5533, 0.5301, 0.0807], ["O", 0.7198, 0.9336, 0.4724], ["O", 0.9339, 0.7515, 0.6524], ["Lu", 0.5919, 0.0608, 0.5551], ["O", 0.9364, 0.5216, 0.7404], ["Lu", 0.8692, 0.6699, 0.0602], ["Lu", 0.5932, 0.8057, 0.3812], ["O", 0.7025, 0.6846, 0.7611], ["O", 0.5418, 0.2154, 0.9112], ["O", 0.618, 0.2948, 0.125], ["Lu", 0.4671, 0.3645, 0.0163], ["O", 0.6632, 0.9966, 0.9417], ["Lu", 0.7074, 0.1621, 0.0164], ["O", 0.4754, 0.6466, 0.351], ["Lu", 0.7388, 0.8573, 0.8352], ["O", 0.0935, 0.0898, 0.8327], ["O", 0.0743, 0.3044, 0.995], ["Lu", 0.5312, 0.249, 0.2955], ["O", 0.3378, 0.9715, 0.7737], ["O", 0.2804, 0.7733, 0.0802], ["O", 0.5257, 0.4454, 0.8329], ["O", 0.1178, 0.994, 0.101], ["Lu", 0.4452, 0.6634, 0.1575], ["O", 0.0223, 0.3079, 0.7468], ["O", 0.1625, 0.5978, 0.6824], ["O", 0.4276, 0.9506, 0.0003], ["Lu", 0.1813, 0.2564, 0.8378], ["Lu", 0.919, 0.4124, 0.895], ["O", 0.2537, 0.3566, 0.6871], ["Lu", 0.3509, 0.5176, 0.7578], ["O", 0.7424, 0.1798, 0.6384], ["Lu", 0.1686, 0.977, 0.6932], ["O", 0.2357, 0.8457, 0.3069], ["O", 0.1789, 0.3354, 0.4471], ["Lu", 0.9619, 0.4413, 0.3231], ["O", 0.4797, 0.8472, 0.2197], ["O", 0.8941, 0.0911, 0.0222], ["Lu", 0.3092, 0.9868, 0.4434], ["O", 0.8791, 0.9717, 0.7756], ["O", 0.4421, 0.371, 0.4301], ["O", 0.7069, 0.6632, 0.4596], ["O", 0.916, 0.7902, 0.9271], ["O", 0.2139, 0.62, 0.4066], ["O", 0.4164, 0.6643, 0.8691], ["Lu", 0.6251, 0.3024, 0.754], ["O", 0.4385, 0.1216, 0.4258], ["O", 0.2923, 0.3992, 0.921], ["O", 0.2167, 0.8439, 0.5591], ["O", 0.9915, 0.0662, 0.5867], ["O", 0.9475, 0.3234, 0.4807], ["Lu", 0.9057, 0.1551, 0.7491], ["Lu", 0.0066, 0.1802, 0.1308], ["Lu", 0.0578, 0.9327, 0.2776], ["Lu", 0.1722, 0.6841, 0.2251], ["O", 0.1399, 0.8354, 0.8336], ["Lu", 0.5653, 0.5129, 0.4687], ["Lu", 0.6086, 0.9047, 0.0964], ["O", 0.3028, 0.5547, 0.1635], ["Lu", 0.0857, 0.7087, 0.5316], ["O", 0.1808, 0.0747, 0.3226], ["Lu", 0.7681, 0.0289, 0.3122], ["O", 0.9721, 0.8462, 0.4308], ["O", 0.6437, 0.07, 0.1768], ["Lu", 0.8578, 0.7157, 0.3472], ["Lu", 0.6091, 0.6027, 0.9006], ["O", 0.9617, 0.5746, 0.4707], ["Lu", 0.2856, 0.4343, 0.3232], ["O", 0.8422, 0.5717, 0.2316], ["O", 0.6771, 0.1625, 0.4055], ["O", 0.9938, 0.758, 0.2003], ["O", 0.6917, 0.4353, 0.6078], ["O", 0.7375, 0.8426, 0.2511], ["O", 0.4926, 0.1876, 0.6717], ["Lu", 0.3485, 0.2543, 0.5513], ["O", 0.6816, 0.7514, 0.005], ["O", 0.1097, 0.4772, 0.2304], ["O", 0.4619, 0.872, 0.4907], ["Lu", 0.0765, 0.4298, 0.6122], ["Lu", 0.356, 0.7145, 0.4951], ["Lu", 0.8767, 0.9229, 0.5859], ["O", 0.0332, 0.5655, 0.9753], ["Lu", 0.7645, 0.2995, 0.4924], ["O", 0.7906, 0.2742, 0.865], ["O", 0.6682, 0.4007, 0.3467], ["Lu", 0.7987, 0.6033, 0.6285]]}, "run_times": ["r²SCAN and HSE06 on the channel's crystal in our DFT code (8 atoms): 8 s on 16 vCPUs (Intel Xeon).", "melt, quench and vibrations of the glass with PET-MAD, 6 runs (100 atoms): 776 to 1,995 s each on 4 vCPUs (AMD EPYC, Intel Xeon).", "r²SCAN relaxation of the glass in our DFT code, 6 runs (100 atoms): 135 to 831 s each on 16 vCPUs (AMD EPYC).", "levels of the glass in our DFT code, once with HSE06 and twice with dielectric-dependent PBE0, 6 runs (100 atoms): 531 to 915 s each on 16 vCPUs (AMD EPYC, Intel Xeon).", "melt and quench of the insulator on the channel with PET-MAD, 10 runs (275 atoms): 764 to 1,769 s each on 16 vCPUs (AMD EPYC, Intel Xeon).", "r²SCAN relaxation of the stack in our DFT code, 10 runs (371 atoms): 278 to 1,493 s each on 16 vCPUs (AMD EPYC, Intel Xeon)."]}